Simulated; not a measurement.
{"formula": "Ba3Ge2As4", "space_group": "C2/c", "property": "Bader charges", "method": {"name": "r²SCAN+rVV10, with Bader's analysis of the density", "program": "our DFT code", "known_error": "In our tests on over 100 crystals, our DFT code's and VASP's mean charges of an element differed by 0.01 e in the median, and by about 0.3 e at most, in perchlorates, where our DFT code's match a calculation with all the electrons."}, "notes": ["Sites are numbered by element in the order of the structure's list, and are given only where an element's atoms differ by 0.05 e or more.", "A Bader charge is not an oxidation state: in a salt it's usually smaller, and in an alloy it also counts how the atoms share the space.", "Our own script averages the atoms' charges, and gives any maximum of the density on a bond between two like atoms of a non-metal or metalloid to those atoms."], "caution": "The crystal's structure or ground state is in some doubt; see the notes after the results.", "structure": {"cell": {"a": 15.773, "b": 9.06, "c": 7.822, "beta": 88.31}, "sites": [["Ba", "4e", 0, 0.0172, 0.25], ["Ba", "8f", 0.1303, 0.3938, 0.8963], ["Ge", "8f", 0.1889, 0.1541, 0.5075], ["As", "8f", 0.0573, 0.2782, 0.5063], ["As", "8f", 0.2135, 0.0665, 0.8237]], "relaxed_in": "r²SCAN+rVV10", "starting_structure": "a calculated one from the Alexandria database"}, "values": {"mean_charges_e": {"Ba": 1.35, "Ge": 0.26, "As": -1.15}, "charges_of_unlike_sites_e": {"As1": -1.27, "As2": -1.02}, "mean_basin_volumes_Å3": {"Ba": 29.1, "Ge": 21.0, "As": 37.5}}, "ground_state": {"method": "r²SCAN+rVV10", "program": "our DFT code", "energy_above_hull_meV_per_atom": 85, "magnetic_order": "none"}, "notes_on_the_results": {"notes": ["The remaining notes are on the crystal's structure and ground state.", "The crystal lies 85 meV per atom above another structure of this formula, one built by analogy with a form of Ba₃Si₂As₄, in space group C2/c too but with its atoms arranged differently.", "In r²SCAN+rVV10, a gap as narrow as this crystal's is often half the real one, or less."]}, "run_times": {"this_property": ["Our DFT code, r²SCAN+rVV10 single point with Bader charges (18 atoms, 64 k-points): 27 s on 16 vCPUs (Intel Xeon)."]}}